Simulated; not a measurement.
{"formula": "LaMn2GeN", "space_group": "Cmcm", "property": "orbital make-up of the electronic states", "method": {"name": "r²SCAN, with Löwdin's projections of the states", "program": "our DFT code", "known_error": "In our tests on 61 crystals, our DFT code and VASP agreed within 0.05 eV on a centre and 1 point on a share nine times in ten, but another choice of orbitals often changes a share by 10 to 60% of itself, and typically moves a centre by 0.1 eV, or by 0.3 for an early metal's d and 0.7 for a metal's p."}, "notes": ["Our DFT code projects the states on free atoms' orbitals, made orthogonal by Löwdin's method, and our own script averages over energy, so counts and shares are approximate.", "A shell's centre is the mean energy of the middle 80% of its filled states, over all its element's atoms, and its marks are the means around their 10% and 90% points. Its count includes its share of the bonds, so a formally empty shell has one too.", "What a shell has below the lowest energy that is counted, as in the 2s bands of N, O and F, is left out, so its count can be short.", "Energies are from the valence-band top, and states are counted down to −12 eV, or −17 for Ge 4s. A shell may have gaps between its marks, so its centre is a mean and needn't be a level. Weight in a distant band can pull a mark far out, and the centre too.", "The shares of the highest filled and the lowest empty state are means over any states that are degenerate with them. Those within 0.3 eV can differ, since a flatter band nearby can outweigh that state.", "The rest of the states lies in shells that aren't named, such as most elements' outer s, or in no orbital, as between the atoms. Most metals' empty p shells aren't projected on, so their neighbours' counts and shares take in part of that weight.", "The d shell of La is wide enough to take in part of the neighbours' states, so its weight in the filled states can be too high.", "The f shell of La is empty in the free atom, so its count is mixed in from other states, and its weight in the filled states depends much on the projection.", "r²SCAN puts the empty f levels of La too low, so their share of the lowest empty states can be too high.", "The remaining notes are on the crystal's structure and ground state.", "r²SCAN can choose the wrong magnetic order, or give one to a crystal that really has none."], "caution": "The crystal's structure or ground state is in some doubt; see the notes after the results.", "values": {"filled_shells": {"La 5d": {"electrons_per_atom": 1.8, "centre_eV": -3.09, "lower_mark_eV": -6.7, "upper_mark_eV": -1.0}, "La 4f": {"electrons_per_atom": 0.2, "centre_eV": -2.14, "lower_mark_eV": -4.9, "upper_mark_eV": -0.6}, "Mn 3d": {"electrons_per_atom": 5.5, "centre_eV": -3.16, "lower_mark_eV": -4.8, "upper_mark_eV": -1.1}, "Ge 4s": {"electrons_per_atom": 1.4, "centre_eV": -9.23, "lower_mark_eV": -10.0, "upper_mark_eV": -5.6}, "Ge 4p": {"electrons_per_atom": 3.5, "centre_eV": -2.94, "lower_mark_eV": -5.1, "upper_mark_eV": -0.8}, "N 2p": {"electrons_per_atom": 4.2, "centre_eV": -3.88, "lower_mark_eV": -5.4, "upper_mark_eV": -1.8}}, "shares_within_0.3_eV_of_the_valence_band_top_percent": {"Mn 3d": 58, "Ge 4p": 19, "La 5d": 7, "N 2p": 7, "La 4f": 3, "the rest": 5}, "shares_within_0.3_eV_of_the_conduction_band_bottom_percent": {"Mn 3d": 48, "La 5d": 32, "Ge 4p": 4, "La 4f": 4, "N 2p": 2, "the rest": 10}, "shares_of_the_highest_filled_state_percent": {"Mn 3d": 66, "Ge 4p": 15, "N 2p": 9, "La 5d": 2, "La 4f": 2, "the rest": 6}, "shares_of_the_lowest_empty_state_percent": {"Mn 3d": 36, "La 5d": 32, "Ge 4p": 11, "N 2p": 6, "La 4f": 5, "Ge 4s": 1, "the rest": 9}}, "structure": {"cell": {"a": 3.915, "b": 11.535, "c": 7.377}, "sites": [["La", "4c", 0, 0.4577, 0.25], ["Mn", "8f", 0, 0.1625, 0.0568], ["Ge", "4c", 0, 0.7321, 0.25], ["N", "4a", 0, 0, 0]], "relaxed_in": "r²SCAN", "starting_structure": "a calculated one, made by putting other elements into a structure from the Materials Project or the Crystallography Open Database and relaxing it with the learned potential PET-OMat"}, "ground_state": {"method": "r²SCAN", "program": "our DFT code", "energy_above_hull_meV_per_atom": 0, "magnetic_order": "antiferromagnetic"}, "notes_on_the_results": {"notes": ["The remaining notes are on the crystal's structure and ground state.", "Calculated moments can open a gap as narrow as this crystal's in one that is really a metal, as r²SCAN's do in TaSe₂, though a real gap may also be wider."]}, "run_times": {"this_property": ["Our DFT code, r²SCAN single point with density of states (10 atoms, 500 k-points, 1,800-point k-mesh for the density of states, spin-polarised): 1.9 min on 16 vCPUs (AMD EPYC)."]}}